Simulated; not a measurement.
{"formula": "BaLaMnN4", "space_group": "P2_1/m", "property": "effective masses", "method": {"name": "r²SCAN without spin–orbit coupling or phonons, as the bare bands' conductivity masses, averaged over each edge's carriers at 300 K", "program": "The DFT code and BoltzTraP2 26.3.1", "known_error": "We have no test on the edges of a gap that may lie between d levels, whose masses depend strongly on the functional."}, "notes": ["A carrier's mass is the harmonic mean over directions.", "The distance to the next band is the least at one k-point, among the states within 0.1 eV of the edge.", "Coordinates of k are in the reciprocal axes of the conventional cell.", "The remaining notes are on the crystal's structure and ground state.", "The gap in r²SCAN is typically 20 to 30% too narrow, by our tests."], "caution": "Some of these results are doubtful; see the notes after them.", "values": {"electron_mass_mₑ": 1.7, "electron_masses_by_direction_mₑ": {"along b": 1.1, "along c": 1.4, "normal to the bc plane": 7.4}, "electron_density_of_states_mass_mₑ": 2.6, "effective_density_of_conduction_states_at_300_K_per_cm3": 1.1e+20, "conduction_bottom_at": "Γ", "distance_to_the_next_conduction_band_eV": 0.44, "hole_mass_mₑ": 2.8, "hole_masses_by_direction_mₑ": {"along [101]": 1.9, "along b": 2.0, "at 15° from [10−1]": 21}, "hole_density_of_states_mass_mₑ": 9.3, "effective_density_of_valence_states_at_300_K_per_cm3": 7.1e+20, "valence_top_at": "near k = (0.23, 0.3, −0.18)", "distance_to_the_next_valence_band_eV": 0.0}, "structure": {"cell": {"a": 5.916, "b": 5.553, "c": 7.51, "beta": 106.76}, "sites": [["Ba", "2e", 0.2199, 0.25, 0.4321], ["La", "2e", 0.2641, 0.25, 0.9512], ["Mn", "2e", 0.7188, 0.25, 0.8118], ["N", "2e", 0.8818, 0.25, 0.0351], ["N", "2e", 0.9044, 0.25, 0.6779], ["N", "4f", 0.4576, 0.5085, 0.2276]], "relaxed_in": "r²SCAN", "starting_structure": "a calculated one from the Alexandria database"}, "ground_state": {"method": "r²SCAN", "program": "dft", "energy_above_hull_meV_per_atom": 36, "magnetic_order": "none"}, "notes_on_the_results": {"notes": ["HSE06 puts the conduction bottom near k = (0.13, 0, −0.03), so the electrons' masses may differ from these."]}, "run_times": {"this_property": ["r²SCAN single point with band energies, 5 runs (14 atoms, 36 k-points): from 8 s (bands at 74 k-points) to 17 s (bands at 320 k-points) on 16 vCPUs (AMD EPYC), summing to 70 s.", "r²SCAN single point with band energies (14 atoms, 36 k-points, bands at 2 k-points): 8 s on 4 vCPUs (AMD EPYC).", "BoltzTraP2, band interpolation and Boltzmann transport (14 atoms, 7 bands, 588 irreducible k-points): 7 s on 4 vCPUs (AMD EPYC).", "Together these used 20 vCPU-minutes."]}}